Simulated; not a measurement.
{"formula": "Ca2Ir2Zn3Sn", "space_group": "Cm", "property": "optical response and colour of a metal", "method": {"name": "r²SCAN", "program": "dft", "known_error": "In our tests on 21 metals, its reflectance near 633 nm missed the measured one by 4 percentage points in the median, but by 19 to 28 in copper, TiN and AuAl₂, and in an earlier test by 38 in VN."}, "notes": ["The spectrum is that of independent particles, without local fields or spin–orbit coupling. The free electrons' damping isn't calculated, but taken as 0.1 eV. The transitions between bands are smeared by 0.1 eV, and their lifetimes, which would smooth peaks and dips, are left out.", "A reflectance is a flat surface's at normal incidence, and the colour is that of its mirror reflection in daylight. They and ε are means over polarisations. The film is free-standing and has that mean ε, and the sunlight is AM1.5G. The sphere is far smaller than the wavelength, and a value for a range is a mean over photon energy.", "The lowest plasmon is taken as the first energy at which ε₁ rises through zero with an ε₂ under 2, or under 5 if that zero is sharp. The strongest peak of energy loss can lie far higher. Over 8 eV ε₁ often grazes zero, so the plasmon can be many eV wide, and another zero could have counted. Its energy hasn't been tested against measurement."], "structure": {"cell": {"a": 10.443, "b": 4.149, "c": 7.394, "beta": 89.4}, "sites": [["Ca", "2a", 0, 0, 0], ["Ca", "2a", 0.1257, 0, 0.5175], ["Ir", "2a", 0.2787, 0, 0.0182], ["Ir", "2a", 0.8421, 0, 0.5163], ["Zn", "2a", 0.3877, 0, 0.713], ["Zn", "2a", 0.7106, 0, 0.206], ["Zn", "2a", 0.7279, 0, 0.8274], ["Sn", "2a", 0.4184, 0, 0.3173]], "relaxed_in": "r²SCAN", "starting_structure": "a calculated one from the Open Quantum Materials Database"}, "values": {"unscreened_plasma_energy_of_free_electrons_eV": 3.8, "least_unscreened_plasma_energy_over_polarisations_eV": 1.81, "polarisation_of_plasmon_and_onset": "in the direction in which the crystal conducts best", "lowest_plasmon_eV": 13.37, "interband_onset_eV": null, "reflectance_percent": {"450 nm": 51, "550 nm": 57, "633 nm": 60, "650 nm": 60}, "permittivity_at_633_nm": {"ε1": -9.4, "ε2": 17}, "interband_ε2": {"0.5 eV": 79, "0.75 eV": 44, "1 eV": 30, "1.25 eV": 24, "1.5 eV": 24, "2 eV": 15, "3 eV": 9.6, "5 eV": 4.7}, "plasmonic_quality_−ε1/ε2_at_633_nm": 0.56, "colour_CIELAB": {"L*": 80, "a*": 0, "b*": 6, "C*": 6}, "sunlight_absorbed_by_an_opaque_piece_percent": 39, "daylight_through_a_10_nm_film_percent": 32, "width_of_hyperbolic_range_eV": 0.0, "absorption_of_a_small_sphere_in_water_um2_per_um3": {"400 to 700 nm": 20, "700 to 1350 nm": 5.6}, "mean_interband_ε2_from_800_to_2500_nm": 36}, "ground_state": {"method": "r²SCAN", "program": "dft", "energy_above_hull_meV_per_atom": 66, "magnetic_order": "none"}, "notes_on_the_results": {"notes": ["The free electrons' plasma energy is 3.80 eV (4.5 along b, 4.4 along c and 1.8 along a). The plasmon is given for light polarised in the direction in which the crystal conducts best. That polarisation's ε₁ first rises through zero at 1.35 eV, but with an ε₂ of 26 that is too damped to count as a plasmon. The lowest zero that is sharp, or has little loss, is the plasmon at 13.37 eV.", "For light polarised in the direction in which the crystal conducts best, the ε₂ of the transitions between bands is already over 1 at 0.3 eV, the lowest energy that is looked at, so no onset is given. A clear window, in which it stays under 1 just above the plasmon, is looked for only where the plasmon lies under 5 eV.", "At 633 nm, by axis, ε is −20 + 22i along b, −9.7 + 17i perpendicular to the ab plane and 1.9 + 11i along a. Depending on the polarisation, the reflectance runs from 40 to 75%, a contrast of 35 points.", "The absorption of a small sphere of it in water has no strong, clear peak between 0.5 and 5 eV, but rises to 84 μm² per μm³ by 5 eV. The sphere's plasmon needs ε₁ near −3.5 and a small ε₂.", "From 1.76 eV to 3.47 eV, ε₁ is negative for one polarisation and positive for another, and that is the widest of several such stretches. But to count as hyperbolic it has to be larger in size than ε₂ in both, and no such range is 0.05 eV wide. Within that stretch it comes nearest at 2.28 eV, where ε is −11 + 13i along b and 4.0 + 11i along a."]}, "run_times": {"this_property": ["r²SCAN single point with independent-particle optics (8 atoms, 432 k-points, 216-point k-mesh for the optics, 121 bands, k·p interpolation between the k-points): 3.8 min on 4 vCPUs (Intel Xeon)."]}}